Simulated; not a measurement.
{"material": "amorphous Si₅₈Al₂₄Zr₁₈ oxynitride with 43% N", "family": "silicate glasses and oxynitrides", "design": {"base": "Si", "second": "Zr", "second_percent": 18, "third": "Al", "third_percent": 24, "fourth": null, "fourth_percent": 0, "nitrogen": 43}, "nominal_atomic_percent": {"Al": 9.42, "N": 26.12, "O": 34.62, "Si": 22.77, "Zr": 7.07}, "method": "One cell of this glass, which learned potentials quenched from the melt and DFT then relaxed. One cell's values scatter about the glass's. Springs kept the hot anions from pairing. So fast a quench leaves more disorder than a real glass has, and the composition may really crystallise or unmix. VASP then calculated the cells in r²SCAN+rVV10 at one k-point, without spin. A cell counts as relaxed if no force is over 0.15 eV/Å. A learned potential proposes how the ions follow a strain or a field, and directions in which it slides are pinned. That can leave one cell's modulus a fifth too high. The moduli are Voigt's averages, an upper bound. Neighbours are counted within 1.32 times the cation's usual distance to its three nearest anions, and their means are over the cations. The mean bond length averages each kind of bond's median. The formation energy is from the elements' crystals and molecules, whose runs had their own cutoff and k-meshes, with no correction. The electrons' responses are plain r²SCAN's. The spectrum is of independent electrons on a finer mesh, with the empty bands raised by HSE06's shift. Tauc's line is fitted where α is 30,000 to 200,000 per cm, and no gap is given where it ends well below the cells' lowest transitions. The index is at 633 nm, from ε∞ in a finite field, with that spectrum's dispersion.", "check_against_measurements": {"summary": "Against measurements on dense films and bulk glasses of oxides and oxynitrides, this method's mean error, and its root-mean-square error in a change, were: density 1% low and 5% (45 cases); Young's modulus 18% low and 21% (29 cases); index 1% high and 3% (34 cases); dielectric constant κ 3% low and 37% (76 cases); Tauc gap 13% low and 23% (31 cases, and 1 with no value). Over amorphous materials of all sorts, they were 1% high and 2% for 50 bond lengths, and 1% high and 13% for 53 coordination numbers. No formation energy or thermal conductivity was compared.", "properties": {"density": {"bar": "met", "least_change_taken_as_resolved": "12%"}, "Young's modulus": {"bar": "missed, with an error in a change of 21% (23% among films), against a bar of 11% and 64% for predicting no change", "least_change_taken_as_resolved": "26%"}, "refractive index": {"bar": "missed, with an error in a change of 4.1% among films, against a bar of 3.5% and 19% for predicting no change", "least_change_taken_as_resolved": "7%"}, "dielectric constant κ": {"bar": "missed, with an error in a change of 37% (45% among films), against a bar of 15% and 90% for predicting no change", "least_change_taken_as_resolved": "57%"}, "Tauc gap": {"bar": "missed, with an error in a change of 23%, against a bar of 9% and 39% for predicting no change", "least_change_taken_as_resolved": "26%"}, "mean bond length": {"bar": "missed, with an error in a change of 2.7% among films, against a bar of 2% and 22% for predicting no change", "least_change_taken_as_resolved": "4%"}, "mean coordination number": {"bar": "missed, with an error in a change of 13% (15% among films), against a bar of 10% and 69% for predicting no change", "least_change_taken_as_resolved": "17%"}}}, "atoms_in_the_cell": {"Al": 10, "N": 26, "O": 34, "Si": 22, "Zr": 7}, "density_g_per_cm3": 3.376, "youngs_modulus_gpa": 150.247, "mean_coordination": 4.41, "mean_bond_length_angstrom": 1.844, "formation_energy_ev_per_atom": -2.234, "static_dielectric_constant": 9.586, "refractive_index": 1.931, "tauc_gap_ev": 3.97, "bulk_modulus_gpa": 102.762, "shear_modulus_gpa": 59.797, "electronic_dielectric_constant": 3.607, "hse06_gap_between_levels_at_gamma_ev": 4.118, "failures": [], "structure_from_the_learned_potential": {"cubic_cell_side_angstrom": 10.628, "positions_angstrom": {"Al": [[10.267, 9.832, 7.166], [2.174, 1.388, 9.317], [3.833, 7.284, 5.523], [7.036, 1.042, 2.15], [7.53, 0.485, 7.477], [2.381, 1.751, 2.933], [1.947, 9.342, 5.772], [6.071, 6.746, 3.762], [9.101, 2.347, 8.484], [5.715, 6.129, 7.408]], "N": [[1.444, 6.777, 2.33], [7.576, 10.59, 3.555], [9.757, 2.033, 4.712], [10.207, 6.227, 0.545], [3.695, 8.848, 1.662], [2.005, 2.321, 7.534], [0.472, 5.201, 6.798], [2.208, 7.109, 10.024], [1.928, 4.946, 4.664], [5.943, 3.417, 10.173], [9.46, 3.442, 9.997], [4.959, 5.892, 5.695], [9.014, 5.91, 8.664], [2.073, 7.458, 6.093], [8.1, 8.105, 10.23], [9.271, 8.419, 2.597], [4.651, 9.182, 8.292], [2.91, 10.171, 9.932], [2.801, 3.453, 2.482], [5.5, 4.981, 2.91], [9.793, 4.484, 3.669], [6.395, 10.432, 6.199], [3.298, 2.298, 10.508], [5.771, 9.559, 0.236], [8.173, 0.032, 1.04], [0.176, 9.862, 5.353]], "O": [[4.194, 7.479, 3.799], [4.944, 6.965, 0.067], [3.88, 9.028, 5.976], [9.336, 8.497, 7.747], [10.346, 0.02, 2.927], [1.554, 1.451, 4.417], [1.434, 9.681, 7.563], [0.595, 1.499, 10.128], [4.084, 6.322, 8.392], [5.586, 1.853, 1.506], [4.993, 10.073, 3.797], [6.869, 7.384, 7.813], [4.737, 2.959, 7.767], [7.854, 6.226, 3.495], [3.88, 0.665, 6.82], [1.027, 8.883, 1.001], [6.605, 4.725, 7.871], [3.792, 2.815, 5.345], [3.576, 4.915, 0.254], [6.577, 8.179, 4.721], [7.453, 10.336, 8.979], [9.375, 0.745, 7.593], [7.848, 2.678, 2.59], [7.896, 5.219, 0.59], [6.285, 7.665, 2.094], [1.212, 3.933, 0.497], [5.207, 0.974, 9.449], [8.541, 5.57, 5.971], [10.44, 6.805, 4.662], [2.3, 0.467, 1.838], [2.374, 9.383, 3.962], [7.33, 2.215, 8.079], [9.567, 3.443, 7.215], [10.391, 2.6, 1.977]], "Si": [[7.466, 9.694, 10.422], [8.281, 7.546, 8.563], [0.03, 2.756, 0.333], [5.175, 8.217, 1.042], [2.808, 3.605, 0.767], [4.879, 10.019, 6.844], [1.139, 6.153, 5.628], [3.602, 2.251, 6.869], [9.474, 5.111, 7.244], [3.689, 6.236, 9.988], [3.845, 9.015, 3.332], [9.355, 2.887, 3.311], [1.048, 7.157, 0.682], [8.815, 10.033, 2.507], [9.06, 5.788, 4.456], [9.255, 5.16, 10.175], [4.972, 2.109, 10.577], [6.146, 3.353, 8.479], [4.67, 10.098, 9.681], [6.493, 9.77, 4.579], [2.452, 9.785, 0.911], [0.053, 0.659, 4.435]], "Zr": [[1.03, 4.85, 2.732], [8.312, 7.132, 1.393], [2.727, 8.322, 8.36], [0.499, 8.41, 3.314], [0.789, 3.226, 6.049], [4.062, 4.511, 4.346], [6.524, 4.021, 1.519]]}}, "structure_relaxed_by_dft": {"cubic_cell_side_angstrom": 10.619, "positions_angstrom": {"Al": [[10.252, 9.823, 7.159], [2.167, 1.383, 9.3], [3.831, 7.278, 5.521], [7.021, 1.04, 2.144], [7.525, 0.498, 7.467], [2.429, 1.745, 2.967], [1.938, 9.334, 5.764], [6.053, 6.743, 3.768], [9.102, 2.34, 8.485], [5.722, 6.124, 7.394]], "N": [[1.458, 6.772, 2.326], [7.578, 10.58, 3.542], [9.763, 2.038, 4.721], [10.205, 6.2, 0.571], [3.687, 8.84, 1.663], [2.002, 2.313, 7.532], [0.475, 5.205, 6.801], [2.199, 7.109, 9.995], [1.903, 4.917, 4.658], [5.935, 3.424, 10.153], [9.442, 3.427, 10.002], [4.971, 5.891, 5.675], [9.008, 5.904, 8.673], [2.071, 7.449, 6.082], [8.1, 8.102, 10.225], [9.271, 8.411, 2.581], [4.653, 9.164, 8.286], [2.91, 10.163, 9.92], [2.805, 3.448, 2.484], [5.485, 4.986, 2.903], [9.762, 4.49, 3.644], [6.395, 10.435, 6.19], [3.295, 2.292, 10.492], [5.767, 9.557, 0.242], [8.172, 0.045, 1.026], [0.165, 9.853, 5.351]], "O": [[4.196, 7.485, 3.801], [4.923, 6.969, 0.047], [3.868, 9.016, 5.981], [9.341, 8.477, 7.742], [10.344, 0.018, 2.921], [1.561, 1.442, 4.43], [1.423, 9.664, 7.56], [0.587, 1.482, 10.118], [4.09, 6.304, 8.365], [5.581, 1.858, 1.499], [4.986, 10.085, 3.796], [6.865, 7.38, 7.808], [4.739, 2.972, 7.737], [7.838, 6.235, 3.507], [3.887, 0.664, 6.829], [1.032, 8.879, 1.0], [6.622, 4.722, 7.843], [3.767, 2.801, 5.327], [3.545, 4.914, 0.244], [6.57, 8.186, 4.714], [7.433, 10.312, 8.952], [9.369, 0.742, 7.583], [7.826, 2.668, 2.611], [7.889, 5.208, 0.601], [6.274, 7.654, 2.09], [1.202, 3.91, 0.512], [5.209, 0.977, 9.426], [8.537, 5.564, 5.976], [10.433, 6.795, 4.648], [2.307, 0.472, 1.858], [2.367, 9.384, 3.962], [7.328, 2.215, 8.075], [9.58, 3.438, 7.224], [10.358, 2.599, 1.986]], "Si": [[7.462, 9.693, 10.406], [8.276, 7.54, 8.566], [0.017, 2.734, 0.345], [5.164, 8.21, 1.037], [2.806, 3.591, 0.769], [4.883, 10.007, 6.843], [1.141, 6.14, 5.619], [3.597, 2.248, 6.862], [9.473, 5.108, 7.25], [3.676, 6.224, 9.957], [3.841, 9.02, 3.329], [9.331, 2.885, 3.326], [1.054, 7.153, 0.681], [8.816, 10.025, 2.488], [9.048, 5.785, 4.46], [9.254, 5.148, 10.179], [4.968, 2.113, 10.554], [6.145, 3.358, 8.464], [4.674, 10.091, 9.67], [6.495, 9.777, 4.572], [2.455, 9.79, 0.915], [0.055, 0.658, 4.43]], "Zr": [[1.006, 4.84, 2.701], [8.293, 7.121, 1.399], [2.728, 8.321, 8.342], [0.501, 8.407, 3.307], [0.794, 3.217, 6.043], [4.058, 4.516, 4.338], [6.523, 4.015, 1.525]]}}, "run_times": ["melt and quench on the learned potential PET-MAD-S 1.6 (with VASP's single points, to correct its pressure), 6 runs (97 to 102 atoms): 12,302 to 13,001 s each on 4 vCPUs (AMD EPYC).", "r²SCAN+rVV10 relaxation in VASP, 6 runs (97 to 102 atoms): 250 to 347 s each on 16 vCPUs (AMD EPYC, Intel Xeon).", "r²SCAN response to a field in VASP, 4 runs (97 to 102 atoms): 670 to 1,845 s each on 16 vCPUs (AMD EPYC, Intel Xeon).", "r²SCAN+rVV10 force constants in VASP, 4 runs (97 to 102 atoms): 378 to 733 s each on 16 vCPUs (AMD EPYC).", "r²SCAN+rVV10 elastic constants in VASP, 6 runs (97 to 102 atoms): 517 to 846 s each on 16 vCPUs (AMD EPYC, Intel Xeon).", "HSE06 levels in VASP, 4 runs (97 to 102 atoms): 104 to 169 s each on 16 vCPUs (AMD EPYC, Intel Xeon).", "r²SCAN optical spectrum in VASP, 4 runs (97 to 102 atoms): 425 to 756 s each on 16 vCPUs (AMD EPYC, Intel Xeon)."]}